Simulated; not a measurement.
{"formula": "Ti3WIr2", "space_group": "P4/mmm", "property": "Bader charges", "method": {"name": "r²SCAN, with Bader's analysis of the density", "program": "our DFT code", "known_error": "In our tests on over 100 crystals, our DFT code's and VASP's mean charges of an element differed by 0.01 e in the median, and by about 0.3 e at most, in perchlorates, where our DFT code's match a calculation with all the electrons."}, "notes": ["Sites are numbered by element in the order of the structure's list, and are given only where an element's atoms differ by 0.05 e or more.", "A Bader charge is not an oxidation state: in a salt it's usually smaller, and in an alloy it also counts how the atoms share the space.", "Our own script averages the atoms' charges, and gives any maximum of the density on a bond between two like atoms of a non-metal or metalloid to those atoms.", "Electrons between the atoms, as in an electride, count as an atom's unless the density has a maximum there.", "The values leave out spin–orbit coupling."], "structure": {"cell": {"a": 3.121, "c": 9.338}, "sites": [["Ti", "1a", 0, 0, 0], ["Ti", "2g", 0, 0, 0.3358], ["W", "1d", 0.5, 0.5, 0.5], ["Ir", "2h", 0.5, 0.5, 0.1608]], "relaxed_in": "r²SCAN", "starting_structure": "a calculated one from the Alexandria database"}, "values": {"mean_charges_e": {"Ti": 1.42, "W": -1.1, "Ir": -1.59}, "charges_of_unlike_sites_e": {"Ti1": 1.59, "Ti2": 1.34}, "mean_basin_volumes_Å3": {"Ti": 9.1, "W": 20.5, "Ir": 21.5}}, "ground_state": {"method": "r²SCAN", "program": "our DFT code", "energy_above_hull_meV_per_atom": 57, "magnetic_order": "none"}, "notes_on_the_results": {"notes": ["The remaining notes are on the crystal's structure and ground state.", "The crystal lies 57 meV per atom above another structure of this formula, one built by analogy with a form of Ti₃MoIr₂, in space group Cmmm."]}, "run_times": {"this_property": ["Our DFT code, r²SCAN single point with Bader charges (6 atoms, 968 k-points): 19 s on 4 vCPUs (Intel Xeon)."]}}